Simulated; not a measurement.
{"formula": "BOF", "space_group": "Cm", "property": "effective masses", "method": {"name": "r²SCAN+rVV10 without spin–orbit coupling or phonons, as the bare bands' conductivity masses, averaged over each edge's carriers at 300 K", "program": "The DFT code and BoltzTraP2 26.3.1", "known_error": "In our tests against HSE06 with spin–orbit coupling, r²SCAN's mean masses were 8% off for the electrons of 12 semiconductors and 13% off for the holes of nine, which were mostly too light."}, "notes": ["A carrier's mass is the harmonic mean over directions.", "The distance to the next band is the least at one k-point, among the states within 0.1 eV of the edge.", "Values are capped at 50 mₑ. A heavier mass is only rough, and the interpolation's noise can make it far too light.", "Coordinates of k are in the reciprocal axes of the conventional cell.", "The remaining notes are on the crystal's structure and ground state.", "The gap in r²SCAN+rVV10 is typically 20 to 30% too narrow, by our tests."], "structure": {"cell": {"a": 7.909, "b": 2.399, "c": 3.489, "beta": 95.72}, "sites": [["B", "2a", 0, 0, 0], ["O", "2a", 0.435, 0, 0.8631], ["F", "2a", 0.1293, 0, 0.2742]], "relaxed_in": "r²SCAN+rVV10", "starting_structure": "a calculated one from the Alexandria database"}, "values": {"electron_mass_mₑ": 1.5, "electron_masses_by_direction_mₑ": {"along b": 0.56, "along c": 5.8, "normal to the bc plane": 41}, "electron_density_of_states_mass_mₑ": 7.1, "effective_density_of_conduction_states_at_300_K_per_cm3": 4.8e+20, "conduction_bottom_at": "zone-boundary point k = (0.5, 0.5, 0)", "distance_to_the_next_conduction_band_eV": 1.96, "hole_mass_mₑ": 2.5, "hole_masses_by_direction_mₑ": {"along b": 0.92, "along c": 7.3, "normal to the bc plane": "over 50"}, "hole_density_of_states_mass_mₑ": 9.1, "effective_density_of_valence_states_at_300_K_per_cm3": 6.9e+20, "valence_top_at": "zone-boundary point k = (0.5, 0.5, 0)", "distance_to_the_next_valence_band_eV": 0.51}, "ground_state": {"method": "r²SCAN+rVV10", "program": "dft", "energy_above_hull_meV_per_atom": 81, "magnetic_order": "none"}, "notes_on_the_results": {"notes": ["Holes, whose edge lies at the zone-boundary point k = (0.5, 0.5, 0): 0.92 mₑ along b, 7.26 along c and 230 normal to the bc plane, with a harmonic mean of 2.45. Their density-of-states mass, with all bands and valleys, is 9.08 mₑ. At the edge's own wavevector, the next band lies 0.64 eV lower. Among the states within 0.1 eV of the edge, that vertical distance falls to about 0.51 eV.", "The remaining notes are on the crystal's structure and ground state.", "The crystal lies 81 meV per atom above another structure of this formula, one from our own calculations in space group Pbca, whose strongest bonds, judged by their lengths, form layers."]}, "run_times": {"this_property": ["r²SCAN+rVV10 single point with band energies, 6 runs (3 atoms, 288 k-points): from 6 s (bands at 45 k-points) to 9 s (bands at 320 k-points) on 4 vCPUs (AMD EPYC), summing to 44 s.", "BoltzTraP2, band interpolation and Boltzmann transport (3 atoms, 3 bands, 722 irreducible k-points): 32 s on 4 vCPUs (AMD EPYC).", "Together these used 5.1 vCPU-minutes."]}}